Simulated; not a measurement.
{"formula": "Ca2Ir3ZnAl4", "space_group": "P-4m2", "property": "relaxed structure and formation energy", "method": {"name": "r²SCAN", "program": "our DFT code", "known_error": "On alloys and other crystals with few anions or none in our tests, it missed measured formation enthalpies by 0.05 eV per atom and volumes by 1.5% on average. Its competing phases and elements may have used any of our builds. Put on one zero, their energies agreed within 0.13 meV per atom in nine of ten, but about one magnetic run in fifty ended in another state."}, "notes": ["A learned potential took the relaxation's first steps, and DFT finished it. No distortion of lower symmetry was looked for, except any that an order of spins or orbitals brings, so the crystal may be unstable against one.", "The values with spin–orbit coupling rest on a further run, with no atom moved. All the others leave it out. In our tests on six compounds, our DFT code and VASP differed by 0.01 eV per atom on average in the coupling's effect on the formation energy.", "The hull is built from a list of measured and predicted phases of these elements, in the same method. Most of those were relaxed by a learned potential and then loosely by DFT, which in a few left the potential's cell as it was.", "In our tests the cohesive energies of 22 transition metals missed by 0.4 eV per atom on average, and a compound carries its elements' errors in proportion.", "The states at the Fermi level are averaged over about 0.1 eV.", "A label such as Ir1 counts that element's sites, in the structure's order.", "The formation energy is relative to fcc Ca, fcc Ir, hcp Zn and fcc Al.", "Our list of phases has no other structure of this formula, so none was compared."], "structure": {"cell": {"a": 4.116, "c": 10.724}, "sites": [["Ca", "2g", 0, 0.5, 0.2559], ["Ir", "1a", 0, 0, 0], ["Ir", "2g", 0, 0.5, 0.6337], ["Zn", "1b", 0.5, 0.5, 0], ["Al", "1c", 0.5, 0.5, 0.5], ["Al", "1d", 0, 0, 0.5], ["Al", "2g", 0, 0.5, 0.8664]], "relaxed_in": "r²SCAN", "before_relaxation": {"source": "a calculated one from the Alexandria database", "space_group": "P-4m2", "cell": {"a": 4.182, "c": 10.637}, "sites": [["Ca", "2g", 0, 0.5, 0.2538], ["Ir", "1a", 0, 0, 0], ["Ir", "2g", 0, 0.5, 0.6328], ["Zn", "1b", 0.5, 0.5, 0], ["Al", "1c", 0.5, 0.5, 0.5], ["Al", "1d", 0, 0, 0.5], ["Al", "2g", 0, 0.5, 0.8669]]}}, "values": {"formation_energy_eV_per_atom": -0.692, "energy_above_hull_meV_per_atom": 96, "cohesive_energy_eV_per_atom": 4.83, "band_gap_eV": 0.0, "states_at_fermi_level_per_eV_per_atom": 0.45, "unenhanced_sommerfeld_coefficient_mJ_per_K2_per_mol_of_atoms": 1.06, "density_g_per_cm3": 7.59, "volume_Å3_per_atom": 18.17, "magnetic_order": "none", "formation_energy_with_spin_orbit_eV_per_atom": -0.675, "band_gap_with_spin_orbit_eV": 0.0, "states_at_fermi_level_with_spin_orbit_per_eV_per_atom": 0.47, "dimensions_of_bonding": 3, "is_polar": false, "nearest_neighbours_Å": {"Ir–Al": 2.5, "Zn–Al": 2.51, "Ca–Ir": 3.14}, "neighbours": {"Ca": "6 Ir (4 at 3.14 and 2 at 3.43 Å), 8 Al (4 at 3.19 and 4 at 3.33 Å) and 2 Zn at 3.43 Å", "Ir1": "4 Al at 2.51 Å, 4 Zn at 2.91 Å and 4 Ca at 3.43 Å [distorted cuboctahedron]", "Ir2": "5 Al (1 at 2.50 and 4 at 2.51 Å) and 4 Ca at 3.14 Å", "Zn": "4 Al at 2.51 Å, 4 Ir at 2.91 Å and 4 Ca at 3.43 Å [distorted cuboctahedron]", "Al1 and Al2": "4 Ir at 2.51 Å, 4 Al at 2.91 Å and 4 Ca at 3.33 Å [distorted cuboctahedron]", "Al3": "3 Ir (1 at 2.50 and 2 at 2.51 Å), 2 Zn at 2.51 Å and 4 Ca at 3.19 Å"}, "lowest_mixture_of_other_formulas": [{"formula": "Ca6Ir7Al16", "space_group": "Fm-3m", "share_of_atoms": 0.322, "formation_energy_eV_per_atom": -0.821, "structure_is_by_analogy": true}, {"formula": "IrAl", "space_group": "Pm-3m", "share_of_atoms": 0.278, "formation_energy_eV_per_atom": -1.037, "structure_is_from": "the Materials Project"}, {"formula": "CaIrAl", "space_group": "P4/nmm", "share_of_atoms": 0.25, "formation_energy_eV_per_atom": -0.751, "structure_is_from": "our own calculations"}, {"formula": "CaZn2", "space_group": "Imma", "share_of_atoms": 0.15, "formation_energy_eV_per_atom": -0.318, "structure_is_from": "the Materials Project"}], "energy_above_that_mixture_meV_per_atom": 96}, "notes_on_the_results": {"notes": ["No lower state came from starting with parallel or opposed spins."]}, "run_times": {"relaxation_and_ground_state": ["The learned potential PET-MAD, first guess at the structure, which DFT may not use (10 atoms): 11 s on 4 vCPUs (AMD EPYC).", "Our DFT code, r²SCAN single point, 9 runs (10 atoms): from 14 s (216 k-points, light settings) to 36 s (196 k-points, spin-polarised, light settings) on 4 vCPUs (Intel Xeon), summing to 4.0 min.", "Our DFT code, r²SCAN single point, 3 runs (20 atoms, spin-polarised, light settings): from 12 s (108 k-points) to 21 s (98 k-points) on 16 vCPUs, summing to 46 s.", "Our DFT code, r²SCAN relaxation (10 atoms, 200 k-points, 6 steps): 30 s on 4 vCPUs (Intel Xeon).", "Our DFT code, r²SCAN relaxation (10 atoms, 486 k-points, 5 steps): 17 s on 16 vCPUs (AMD EPYC).", "Our DFT code, r²SCAN single point with band energies (10 atoms, 256 k-points, bands at 126 k-points): 19 s on 16 vCPUs (Intel Xeon).", "Our DFT code, r²SCAN single point with density of states (10 atoms, 147 k-points, 1,176-point k-mesh for the density of states): 23 s on 4 vCPUs (Intel Xeon).", "Our DFT code, r²SCAN+SOC single point with density of states (10 atoms, 147 k-points, 1,176-point k-mesh for the density of states): 36 s on 16 vCPUs (Intel Xeon).", "Together these used 52 vCPU-minutes."]}}